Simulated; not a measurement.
{"series": "RuCl2(CO)3* → RuCl(CO)3* + Cl* on RuAl(100)", "what_changes": "the layer that covers the face", "about": "These values are gathered from the members' own records, and the series may have further members that aren't given here. A pair of members is compared in the methods that have both. The methods disagree on it if two put it in opposite orders, each by more than any stated margin, and it's otherwise too close to tell if one is within that margin. Signs are counted likewise. A percentage is null where the mean size is within the margin. Agreement between methods doesn't show that they're right.", "quantities": [{"quantity": "the top above the free molecule, in eV", "methods_and_checks": ["Plane-wave PAW DFT. rev-vdW-DF2 made the structures and vibrations, from starts that learned potentials proposed, and r²SCAN+rVV10, optB88-vdW and RPBE are single points on those structures. optB88-vdW is close kin to rev-vdW-DF2, so their agreement shows little. RPBE has no dispersion, so it binds large fragments too weakly, to the slab and to each other. A star marks what is adsorbed. Energies are electronic, with no zero-point energy unless they say so. PET-MAD ran with D3 dispersion. A covered cell keeps its whole layer, and no barrier to getting through that is counted. Against 15 barriers of small molecules on Ru, Rh, Ir and NiAl, derived from measurements (three are those of functionals that match molecular beams, one of them RPBE), the mean absolute error was 0.41 eV (46% of the mean size) in rev-vdW-DF2, 0.50 (55%) in r²SCAN+rVV10, 0.35 (39%) in optB88-vdW and 0.16 (18%) in RPBE. On average rev-vdW-DF2 put the 7 from the gas 0.56 eV (77%) too low, the 5 splittings on the surface 0.29 eV (31%) too low and the 3 recombinations 0.28 eV (22%) too high. In rev-vdW-DF2, 29 differences between them of over 0.2 eV (0.87 on average) were 58% off, and 86% had the right sign. So rev-vdW-DF2 missed our pass mark (0.2 eV and 25%, with differences under 50% off and 85% right in sign). RPBE met it. Trends between faces are barely tested. No measured case had a halogen, a precursor or a large ligand, or was on Mo or a silicide. That check is of clean faces. Among spectators only two values were checked, water's binding among O on Ru and CO's barrier to burning among O on Rh (with 0.44 of a layer, against the measured 0.5), and the mean absolute error was 0.18 eV (20% of the mean size) in rev-vdW-DF2, 0.33 (37%) in r²SCAN+rVV10, 0.18 (21%) in optB88-vdW and 0.27 (30%) in RPBE. These are too few for a pass."], "members": [{"member": "CH3CH(CH2)CH3*, 2 in the cell, or 1.9 a nm² (CH3CH(CH2)CH3 is isobutyl, C4H9)", "note": "In DFT a rough band between a minimum of the reactants and one of the products showed no saddle above both, so the top is the highest minimum on it. Its own record lists doubts.", "rev-vdW-DF2": -4.38, "r²SCAN+rVV10": -4.41, "optB88-vdW": -4.67, "RPBE": -2.49}, {"member": "C2H5*, 4 in the cell, or 3.7 a nm²", "note": "Its own record lists doubts. ", "rev-vdW-DF2": -2.91, "r²SCAN+rVV10": -3.03, "optB88-vdW": -3.13, "RPBE": -0.67}, {"member": "Cl*, 4 in the cell, or 3.7 a nm²", "note": "The Ru–Cl distance is already 2.89 Å in the minimum before this saddle, which is past what counts as a bond. Its own record lists doubts.", "r²SCAN+rVV10": -3.34, "optB88-vdW": -3.38, "RPBE": -1.24}, {"member": "CH3*, 6 in the cell, or 5.6 a nm²", "note": "Its own record lists doubts. ", "rev-vdW-DF2": -2.24, "r²SCAN+rVV10": -2.37, "optB88-vdW": -2.42, "RPBE": 0.32}, {"member": "H*, 14 in the cell, or 13.0 a nm²", "note": "Its own record lists doubts. ", "rev-vdW-DF2": -4.53, "r²SCAN+rVV10": -4.78, "optB88-vdW": -4.64, "RPBE": -2.78}, {"member": "Al*, 16 in the cell, or 14.9 a nm²", "note": "Its own record lists doubts.", "r²SCAN+rVV10": -4.01, "optB88-vdW": -3.92, "RPBE": -1.22}, {"member": "Ru*, 24 in the cell, or 22.3 a nm²", "note": "Its own record lists doubts. ", "r²SCAN+rVV10": -6.85, "optB88-vdW": -6.85, "RPBE": -4.14}]}]}